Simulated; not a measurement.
{"formula": "LaFe2SnO6", "space_group": "P1", "property": "phonon spectrum", "method": {"name": "harmonic phonons by finite displacements in r²SCAN+U", "program": "The DFT code for the forces and phonopy 4.13 for the interpolation, with our own scripts for the force constants and sums", "known_error": "In our tests of r²SCAN on magnetic insulators, mostly with a U, the highest optical frequency at Γ, without any longitudinal shift, was typically 1% from the measured one and at worst 35% (17 crystals), and the entropy, which lacks the spins' part, up to 22% too low (4)."}, "notes": ["The force constants are from frozen waves at 8 distinct wavevectors, on a superlattice that is at least 10 Å across.", "The LO–TO splitting is from Born charges and ε∞ found by perturbation theory with PBEsol+U, on the crystal as relaxed in PBEsol+U, with a U of 3.5 eV on Fe, so the longitudinal modes and the highest frequency are less sure than the rest.", "The optical frequencies at Γ are without the shift of the longitudinal modes.", "The sums over the modes are given whether or not the crystal survives to each temperature, and leave out anharmonicity, thermal expansion and the spins' part.", "The forces are those of its calculated ferrimagnetic order at 0 K.", "An instability between the calculated wavevectors could be missed, as could a weak one to a uniform strain.", "The Debye temperature is that of a Debye spectrum with the same mean frequency, and can lie far from the usual one, which rests on the sound waves.", "The dispersion's lines are in the reciprocal axes of the conventional cell, and run from Γ up to the wave that doubles the primitive cell. A point with * is interpolated, which is least sure for the lowest branches, and can make a real mode imaginary. At ζ = 0 the longitudinal modes have their shift for that direction.", "Wavevectors q are in the reciprocal axes of the conventional cell.", "The values leave out spin–orbit coupling.", "The remaining notes are on the crystal's structure and ground state.", "In our tests on oxides, the gap in r²SCAN with a U missed measured ones by 0.5 eV on average, and was about as often too wide as too narrow.", "r²SCAN+U can choose the wrong magnetic order, or give one to a crystal that really has none."], "caution": "The crystal's structure or ground state is in some doubt; see the notes after the results.", "values": {"has_imaginary_modes": false, "highest_frequency_cm-1": 633, "optical_frequencies_at_gamma_cm-1": [123, 148, 156, 188, 192, 204, 222, 238, 250, 260, 264, 302, 307, 314, 341, 359, 383, 395, 412, 422, 466, 479, 486, 566, 572, 603, 623], "highest_longitudinal_frequency_at_gamma_cm-1": 627, "frequencies_at_zone_boundary_cm-1": {"q = (1/2, 0, 0)": [52, 79, 89, 116, 131, 152, 179, 192, 208, 225, 229, 254, 275, 282, 288, 310, 328, 354, 372, 383, 407, 429, 444, 458, 503, 537, 586, 604, 609, 633], "q = (1/2, 1/2, 0)": [54, 83, 98, 110, 133, 155, 178, 194, 210, 225, 232, 256, 265, 284, 288, 304, 323, 367, 379, 382, 397, 425, 449, 456, 508, 537, 586, 594, 615, 628], "q = (0, 1/2, 1/2)": [57, 79, 95, 113, 131, 153, 180, 198, 208, 224, 226, 260, 271, 285, 290, 309, 329, 360, 368, 394, 408, 436, 440, 460, 502, 534, 583, 600, 608, 621], "q = (0, 1/2, 0)": [63, 73, 97, 120, 131, 165, 174, 180, 191, 213, 235, 241, 271, 288, 303, 320, 335, 338, 374, 391, 409, 445, 451, 480, 517, 537, 551, 586, 609, 624], "q = (1/2, 1/2, 1/2)": [64, 76, 90, 116, 132, 164, 172, 180, 196, 210, 241, 245, 269, 285, 303, 316, 340, 343, 378, 394, 407, 456, 461, 467, 510, 536, 545, 600, 606, 626], "q = (1/2, 0, 1/2)": [70, 73, 92, 116, 130, 168, 176, 177, 195, 215, 241, 249, 266, 288, 299, 318, 335, 342, 371, 394, 417, 428, 462, 472, 512, 538, 556, 602, 606, 617], "q = (0, 0, 1/2)": [78, 87, 94, 105, 109, 147, 194, 204, 214, 222, 244, 249, 261, 271, 315, 323, 326, 348, 355, 369, 408, 411, 475, 480, 490, 555, 567, 574, 618, 630]}, "dispersion_cm-1": {"(ζ, 0, 0)": {"ζ = 0": [0, 0, 0, 123, 149, 160, 188, 193, 204, 224, 238, 250, 261, 267, 304, 313, 338, 346, 364, 384, 404, 417, 456, 476, 485, 561, 568, 598, 609, 624], "ζ = 1/4*": [51, 56, 94, 119, 139, 142, 182, 188, 200, 220, 240, 246, 269, 278, 299, 315, 333, 352, 366, 383, 401, 426, 443, 470, 493, 551, 578, 598, 614, 627], "ζ = 1/2": [52, 79, 89, 116, 131, 152, 179, 192, 208, 225, 229, 254, 275, 282, 288, 310, 328, 354, 372, 383, 407, 429, 444, 458, 503, 537, 586, 604, 609, 633]}, "(0, ζ, 0)": {"ζ = 0": [0, 0, 0, 126, 154, 156, 189, 194, 204, 229, 238, 250, 264, 266, 302, 308, 338, 344, 374, 383, 401, 417, 456, 479, 484, 558, 566, 584, 609, 624], "ζ = 1/4*": [53, 64, 97, 117, 131, 147, 179, 188, 202, 218, 237, 245, 273, 282, 298, 320, 329, 341, 377, 382, 406, 436, 452, 468, 501, 545, 564, 589, 610, 626], "ζ = 1/2": [63, 73, 97, 120, 131, 165, 174, 180, 191, 213, 235, 241, 271, 288, 303, 320, 335, 338, 374, 391, 409, 445, 451, 480, 517, 537, 551, 586, 609, 624]}, "(0, 0, ζ)": {"ζ = 0": [0, 0, 0, 134, 148, 156, 189, 195, 204, 237, 249, 255, 262, 266, 305, 308, 331, 348, 362, 385, 399, 412, 459, 470, 481, 561, 568, 573, 614, 626], "ζ = 1/4*": [47, 52, 86, 127, 131, 137, 189, 198, 210, 236, 243, 249, 262, 268, 311, 316, 330, 349, 357, 376, 404, 415, 465, 475, 485, 559, 569, 572, 614, 629], "ζ = 1/2": [78, 87, 94, 105, 109, 147, 194, 204, 214, 222, 244, 249, 261, 271, 315, 323, 326, 348, 355, 369, 408, 411, 475, 480, 490, 555, 567, 574, 618, 630]}}, "density_of_states": {"bin_width_cm-1": 40, "percent_of_modes": [0, 6, 7, 7, 8, 8, 9, 8, 7, 7, 6, 7, 3, 4, 6, 7]}, "mean_frequency_cm-1": 324, "mean_frequency_by_element_cm-1": {"La": 125, "Fe": 227, "Sn": 202, "O": 409}, "debye_temperature_of_the_mean_frequency_K": 621, "widest_gap_cm-1": 0, "zero_point_energy_meV_per_atom": 60.2, "vibrational_free_energy_meV_per_atom": {"50 K": 60, "100 K": 58, "200 K": 49, "298 K": 31, "600 K": -61, "1000 K": -238}, "vibrational_entropy_J_per_K_mol_atoms": {"50 K": 1.5, "100 K": 5.2, "200 K": 13.6, "298 K": 20.9, "600 K": 36.2, "1000 K": 48.5}, "isochoric_heat_capacity_J_per_K_mol_atoms": {"50 K": 3.1, "100 K": 8.3, "200 K": 16.1, "298 K": 19.9, "600 K": 23.5, "1000 K": 24.4}, "isochoric_specific_heat_at_298_K_J_per_g_K": 0.428, "mean_on_site_force_constant_N_per_m": {"La": 185, "Fe": 200, "Sn": 384, "O": 177}, "rms_displacement_along_one_axis_at_298_K_Å": {"La": 0.083, "Fe": 0.074, "Sn": 0.063, "O": 0.084}, "rms_displacement_along_one_axis_at_0_K_Å": {"La": 0.036, "Fe": 0.041, "Sn": 0.031, "O": 0.056}, "rms_displacement_by_axis_at_298_K_Å": {"La": {"a": 0.08, "b": 0.083, "c": 0.086}, "Fe": {"a": 0.071, "b": 0.073, "c": 0.077}, "Sn": {"a": 0.06, "b": 0.06, "c": 0.066}, "O": {"a": 0.081, "b": 0.082, "c": 0.087}}}, "structure": {"cell": {"a": 5.412, "b": 5.415, "c": 5.744, "alpha": 116.78, "beta": 91.15, "gamma": 119.84}, "sites": [["La", "1a", 0, 0, 0], ["Fe", "1a", 0.2243, 0.4511, 0.6675], ["Fe", "1a", 0.7428, 0.4782, 0.1989], ["Sn", "1a", 0.5261, 0.0558, 0.572], ["O", "1a", 0.1273, 0.5861, 0.397], ["O", "1a", 0.3912, 0.3307, 0.8762], ["O", "1a", 0.4425, 0.2806, 0.4021], ["O", "1a", 0.5481, 0.9327, 0.8683], ["O", "1a", 0.8255, 0.967, 0.4013], ["O", "1a", 0.9435, 0.4932, 0.8649]], "relaxed_in": "r²SCAN+U (U = 2.5 eV on Fe)", "starting_structure": "a calculated one from the Alexandria database"}, "ground_state": {"method": "r²SCAN+U", "program": "dft", "energy_above_hull_meV_per_atom": 86, "magnetic_order": "ferrimagnetic"}, "notes_on_the_results": {"notes": ["The zone's boundary is listed only where a wave doubles the cell. The softest mode there has 54% of its kinetic energy on La, 22% on O and 13% on Fe. O moves furthest.", "The spectrum has no gap wider than 6 cm⁻¹.", "The remaining notes are on the crystal's structure and ground state.", "The lowest calculated mixture of competing phases rests on the fitted energy of Fe, with which that metal's compounds are usually off by 0.1 eV for each of its atoms, and seldom by over 0.3. Alloys and other metal-rich compounds of Fe are left out in r²SCAN+U, and one of them might lower the mixture."]}, "run_times": {"this_property": ["r²SCAN+U single point, 280 runs (spin-polarised): from 19 s (10 atoms, 6×6×6 k-mesh) to 2.8 min (20 atoms, 108 k-points) on 16 vCPUs, summing to 6.3 h.", "PBEsol+U single point, 4 runs (10 atoms, spin-polarised): from 14 s (48 k-points, light settings) to 33 s (100 k-points) on 4 vCPUs (Intel Xeon), summing to 90 s.", "PBEsol+U search for the lowest filling of the orbitals, 2 runs (10 atoms, 3×3×3 k-mesh, spin-polarised, light settings): 15 to 70 s each on 4 vCPUs (Intel Xeon).", "PBEsol+U relaxation, 2 runs (10 atoms, spin-polarised): 20 s (7×7×7 k-mesh, 2 steps) and 29 s (100 k-points, 8 steps) on 16 vCPUs.", "PBEsol+U single point with band energies, 2 runs (10 atoms, 7×7×7 k-mesh, spin-polarised): 32 s (bands at 29 k-points) and 56 s (bands at 260 k-points) on 16 vCPUs (Intel Xeon).", "PBEsol+U DFPT permittivity and Born charges with their ground state (10 atoms, 5×5×5 k-mesh, 6×6×6 k-mesh for the field's response in a reduced basis, 640-point k-mesh for the sum of the electric susceptibility, spin-polarised): 5.4 min on 16 vCPUs (Intel Xeon).", "phonopy, phonon spectrum and thermal properties from given force constants (10 atoms): 6 s on 4 vCPUs (AMD EPYC).", "phonopy, phonon density of states from given force constants (10 atoms): 4 s on 4 vCPUs (AMD EPYC).", "phonopy, phonon dispersion from given force constants (10 atoms): 2 s on 4 vCPUs (AMD EPYC).", "Together these used 103 vCPU-hours."]}}